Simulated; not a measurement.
{"formula": "SiB6", "space_group": "Pm-3m", "property": "the elastic constants, and the bulk, shear and Young's moduli", "method": {"name": "small strains, starting from the crystal as relaxed in revPBE", "program": "our DFT code", "run_in": "revPBE", "as_run": ["Our DFT code strained the relaxed crystal, in revPBE."], "by_quantity": ["elastic constant C₁₁, elastic constant C₁₂, elastic constant C₁₃, elastic constant C₃₃, elastic constant C₄₄, elastic constant C₆₆: revPBE; from a calculation that gave no moduli"], "in_general": "The cell is strained slightly along each independent direction, its atoms are relaxed, and the elastic constants are read from the stresses, in the ground state's own method and magnetic order. The moduli are Hill's means for a dense polycrystal at 0 K. They say how a perfect crystal gives at first, and nothing of when it yields or breaks. Our DFT code, VASP or ABINIT gives the forces and stresses, and our own scripts fit the constants to them. Outside our DFT code they also relax the atoms, and they correct VASP's stress for its cutoff."}, "notes": ["Our DFT code strained the relaxed crystal, in revPBE."], "caution": "Some of these results are doubtful; see the notes after them.", "structure": {"cell": {"a": 4.152}, "sites": [["Si", "1a", 0, 0, 0], ["B", "6f", 0.2001, 0.5, 0.5]], "relaxed_in": "revPBE", "starting_structure": "a calculated one from the Materials Project"}, "values": {"bulk_modulus_in_GPa": null, "shear_modulus_in_GPa": null, "Young's_modulus_in_GPa": null}, "notes_on_the_results": {"notes": ["Elastic constants in GPa (atoms relaxed under strains of about 2%): C₁₁ = 396, C₁₂ = 21.6, C₄₄ = −10.4.", "The crystal is mechanically unstable, and has no moduli: the strain ε₆ lowers its energy."], "on_the_method": {"caveats": ["The crystal is mechanically unstable, and has no moduli: the strain ε₆ lowers its energy.", "This cubic structure comes from an early report, and calculations find it mechanically unstable. Real SiB₆ is a far larger, disordered orthorhombic crystal."]}}, "run_times": {"this_calculation": ["Our DFT code, revPBE relaxation in a fixed cell for the elastic constants, 2 runs (7 atoms, 16×16×16 k-mesh, 5 steps): 15 to 16 s each on 16 vCPUs (Intel Xeon)."]}}